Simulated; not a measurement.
{"formula": "SrBiO2F", "space_group": "P2_1/m", "property": "relaxed structure and formation energy", "method": {"name": "r²SCAN", "program": "dft", "known_error": "On oxides and halides in our tests, it missed measured formation enthalpies by 0.07 eV per atom and volumes by 1% on average. Its competing phases and elements may have used any of our builds. Put on one zero, their energies agreed within 0.13 meV per atom in nine of ten, but about one magnetic run in fifty ended in another state."}, "notes": ["The values with spin–orbit coupling rest on a further run, with no atom moved. All the others leave it out. In our tests on four compounds of Pb, formation energies lay 0.12 eV per atom below measured enthalpies on average without the coupling, and 0.03 below with it.", "The hull is built from a list of measured and predicted phases of these elements, in the same method. Most of those were relaxed by a learned potential and then loosely by DFT, which in a few left the potential's cell as it was.", "Without spin–orbit coupling, which lowers free atoms of Tl, Pb, Bi and Po, the cohesive energy is too high.", "A label such as O1 counts that element's sites, in the structure's order.", "Our list of phases has no other structure of this formula, so none was compared.", "With spin–orbit coupling a gap in r²SCAN is usually too narrow, so it needn't be nearer the real one than the gap without."], "values": {"formation_energy_eV_per_atom": -2.528, "energy_above_hull_meV_per_atom": 43, "cohesive_energy_eV_per_atom": 4.66, "band_gap_eV": 3.16, "gap_is_direct": false, "least_direct_gap_eV": 3.6, "density_g_per_cm3": 6.1, "volume_Å3_per_atom": 18.91, "magnetic_order": "none", "formation_energy_with_spin_orbit_eV_per_atom": -2.451, "band_gap_with_spin_orbit_eV": 3.01, "least_direct_gap_with_spin_orbit_eV": 3.49, "dimensions_of_bonding": 3, "is_polar": false, "nearest_neighbours_Å": {"Bi–O": 2.05, "Sr–F": 2.44}, "neighbours": {"Sr": "3 F (1 at 2.44 and 2 at 2.57 Å) and 4 O (1 at 2.50, 2 at 2.53 and 1 at 2.78 Å)", "Bi": "4 O (1 at 2.05, 1 at 2.20 and 2 at 2.25 Å) [BiO₄, all to one side, with angles of 71, 85, 111 and 133°]", "O1": "1 Bi at 2.05 Å and 3 Sr (1 at 2.50 and 2 at 2.53 Å)", "O2": "3 Bi (1 at 2.20 and 2 at 2.25 Å) and 1 Sr at 2.78 Å", "F": "3 Sr (1 at 2.44 and 2 at 2.57 Å)"}, "shortest_distances_of_other_pairs_Å": {"Bi–Bi": 3.62, "Sr–Sr": 3.77, "Sr–Bi": 3.79}, "lowest_mixture_of_other_formulas": [{"formula": "SrBi2O4", "space_group": "C2/m", "share_of_atoms": 0.7, "formation_energy_eV_per_atom": -1.855, "structure_is_from": "the Materials Project"}, {"formula": "SrF2", "space_group": "Fm-3m", "share_of_atoms": 0.3, "formation_energy_eV_per_atom": -4.24, "structure_is_from": "the Materials Project"}], "energy_above_that_mixture_meV_per_atom": 43}, "structure": {"cell": {"a": 6.468, "b": 4.128, "c": 8.059, "beta": 118.51}, "sites": [["Sr", "2e", 0.2168, 0.25, 0.4605], ["Bi", "2e", 0.203, 0.25, 0.9613], ["O", "2e", 0.0338, 0.25, 0.672], ["O", "2e", 0.9486, 0.25, 0.0691], ["F", "2e", 0.5304, 0.25, 0.3745]], "relaxed_in": "r²SCAN", "before_relaxation": {"source": "a calculated one from the Open Quantum Materials Database", "space_group": "P2_1/m", "cell": {"a": 6.149, "b": 4.146, "c": 7.765, "beta": 108.83}, "sites": [["Sr", "2e", 0.2183, 0.25, 0.4434], ["Bi", "2e", 0.1981, 0.25, 0.93], ["O", "2e", 0.0037, 0.25, 0.6607], ["O", "2e", 0.9482, 0.25, 0.0789], ["F", "2e", 0.5631, 0.25, 0.36]]}}, "notes_on_the_results": {"notes": ["DFT reaches this structure both by itself and after a learned potential has taken the relaxation's first steps. No distortion of lower symmetry was looked for, except any that an order of spins or orbitals brings, so the crystal may be unstable against one.", "Through its 4 O and 3 F, Sr shares edges with 6 Sr and 2 Bi, and corners with 2 Bi. Through its 4 O, Bi shares edges with 2 Sr and 2 Bi, and corners with 2 Sr and 2 Bi (Bi–O–Bi 133°).", "The formation energy is relative to fcc Sr (ferromagnetic in r²SCAN, unlike the real metal; the moments lower that metal by about 8 meV per Sr atom), rhombohedral Bi, O₂ molecules and F₂ molecules.", "No moments survive from a start with parallel spins.", "The band gap is indirect, from the zone-boundary point k = (0, 0, 0.5) to a point near k = (0.49, 0.4, −0.52). The least direct gap lies at a point near k = (0.18, 0, −0.55). Here k is in the reciprocal axes of the conventional cell.", "Without spin–orbit coupling, a wide gap in r²SCAN of an oxide of Bi is typically within about 10% of the measured edge of absorption."]}, "run_times": {"relaxation_and_ground_state": ["The learned potential PET-MAD, first guess at the structure, which DFT may not use (10 atoms): 20 s on 4 vCPUs (AMD EPYC).", "r²SCAN single point, 4 runs (10 atoms): from 7 s (36 k-points) to 25 s (50 k-points, spin-polarised) on 4 vCPUs (AMD EPYC), summing to 65 s.", "r²SCAN relaxation, 3 runs (10 atoms): from 11 s (36 k-points, 2 steps) to 18 s (48 k-points, 7 steps) on 4 vCPUs (AMD EPYC), summing to 44 s.", "r²SCAN single point with band energies (10 atoms, 48 k-points, bands at 122 k-points): 9 s on 16 vCPUs (AMD EPYC).", "r²SCAN single point with band energies, 2 runs (10 atoms, 48 k-points): 14 s (bands at 37 k-points) and 16 s (bands at 62 k-points) on 4 vCPUs (AMD EPYC).", "r²SCAN+SOC single point with band energies, 2 runs (10 atoms, 36 k-points): 8 s (bands at 14 k-points) and 21 s (with a search for the band edges over many further k-points) on 16 vCPUs.", "Together these used 21 vCPU-minutes."]}}